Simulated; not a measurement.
{"formula": "SrIn5", "space_group": "P6/mmm", "property": "Bader charges", "method": {"name": "r²SCAN, with Bader's analysis of the density", "program": "our DFT code", "known_error": "In our tests on over 100 crystals, our DFT code's and VASP's mean charges of an element differed by 0.01 e in the median, and by about 0.3 e at most, in perchlorates, where our DFT code's match a calculation with all the electrons."}, "notes": ["Sites are numbered by element in the order of the structure's list, and are given only where an element's atoms differ by 0.05 e or more.", "A Bader charge is not an oxidation state: in a salt it's usually smaller, and in an alloy it also counts how the atoms share the space.", "Our own script averages the atoms' charges, and gives any maximum of the density on a bond between two like atoms of a non-metal or metalloid to those atoms.", "Electrons between the atoms, as in an electride, count as an atom's unless the density has a maximum there."], "caution": "The crystal's structure or ground state is in some doubt; see the notes after the results.", "structure": {"cell": {"a": 5.195, "c": 7.129}, "sites": [["Sr", "1a", 0, 0, 0], ["In", "1b", 0, 0, 0.5], ["In", "4h", "1/3", "2/3", 0.2759]], "relaxed_in": "r²SCAN", "starting_structure": "a calculated one from the Alexandria database"}, "values": {"mean_charges_e": {"Sr": 1.34, "In": -0.27}, "charges_of_unlike_sites_e": {"In1": -0.07, "In2": -0.32}, "mean_basin_volumes_Å3": {"Sr": 20.9, "In": 29.1}}, "ground_state": {"method": "r²SCAN", "program": "our DFT code", "energy_above_hull_meV_per_atom": 42, "magnetic_order": "none"}, "notes_on_the_results": {"notes": ["The remaining notes are on the crystal's structure and ground state.", "Learned potentials relaxed some other structures of this formula and put them higher, and DFT didn't calculate them, so one may still be lower."]}, "run_times": {"this_property": ["Our DFT code, r²SCAN single point with Bader charges (6 atoms, 700 k-points): 12 s on 4 vCPUs (AMD EPYC)."]}}